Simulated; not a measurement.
{"formula": "ZrPd5Au6", "space_group": "Immm", "property": "electric field gradients and quadrupole couplings", "method": {"name": "r²SCAN", "program": "our DFT code", "known_error": "These runs use's own PAW data, which differ from the ground state's."}, "notes": ["The gradients are for atoms at rest. Vzz is the tensor's principal value of largest size. A coupling is the size of eQVzz/h, for the isotope's tabulated quadrupole moment Q (Stone, IAEA, INDC(NDS)-0833, 2021). A site's number counts its element's sites in the structure's order.", "Spin–orbit coupling is left out, which can move the gradients at and beside Au. In our tests it moved some heavy elements' by next to nothing, and Bi's in Bi₂Se₃ by over half."], "caution": "Some of these results are doubtful; see the notes after them.", "structure": {"cell": {"a": 4.045, "b": 8.026, "c": 12.251}, "sites": [["Zr", "2a", 0, 0, 0], ["Pd", "2d", 0.5, 0, 0.5], ["Pd", "4i", 0, 0, 0.3313], ["Pd", "4j", 0.5, 0, 0.1582], ["Au", "4h", 0, 0.2405, 0.5], ["Au", "8l", 0, 0.2531, 0.1678]], "relaxed_in": "r²SCAN", "starting_structure": "a calculated one from the Alexandria database"}, "values": {"sites": {"Zr": {"Vzz_1e21_V_per_m2": 2.06, "asymmetry": 0.71, "isotope": "91Zr", "quadrupole_coupling_size_MHz": 8.76, "highest_NQR_line_MHz": 2.43}, "Pd1": {"Vzz_1e21_V_per_m2": null}, "Pd2": {"Vzz_1e21_V_per_m2": 0.61, "asymmetry": 0.9, "isotope": "105Pd", "quadrupole_coupling_size_MHz": 9.71, "highest_NQR_line_MHz": 2.61}, "Pd3": {"Vzz_1e21_V_per_m2": -5.07, "asymmetry": 0.17, "isotope": "105Pd", "quadrupole_coupling_size_MHz": 80.9, "highest_NQR_line_MHz": 24.1}, "Au1": {"Vzz_1e21_V_per_m2": -6.01, "asymmetry": 0.76, "Vzz_axis": "along c", "isotope": "197Au", "quadrupole_coupling_size_MHz": 79.5, "highest_NQR_line_MHz": 43.4}, "Au2": {"Vzz_1e21_V_per_m2": 9.82, "asymmetry": 0.25, "Vzz_axis": "along its bonds to Pd and Zr", "isotope": "197Au", "quadrupole_coupling_size_MHz": 130, "highest_NQR_line_MHz": 65.6}}}, "ground_state": {"method": "r²SCAN", "program": "our DFT code", "energy_above_hull_meV_per_atom": 44, "magnetic_order": "none"}, "notes_on_the_results": {"notes": ["In 10²¹ V/m², Vzz comes out as +0.74 (asymmetry 0.02) at Pd1. That isn't given as a value, since it changes much with the k-points.", "By Löwdin's projections in our DFT code, Au1's d orbitals hold 9.65 electrons, and dxy + dx²−y² − (dxz + dyz)/2 − dz² is −0.03, with z along the axis of Vzz; Au2's d orbitals hold 9.68 electrons, and dxy + dx²−y² − (dxz + dyz)/2 − dz² is +0.05, with z along the axis of Vzz. These counts move charge from anions to cations, so they compare only between sites with like neighbours, and to about 0.03 electron. A positive imbalance makes Vzz more positive, but uneven p orbitals, which aren't counted, often outweigh it.", "The gradient at Pd2 and Pd3 is what is left of large parts that cancel. In our repeats of gradients over 0.3 × 10²¹ V/m² that passed our other checks, our DFT code's and VASP's sizes differed by over a quarter at 3 of 36 sites of Pd.", "The gradient at Au1 and Au2 is less sure than the known error says. Those of linear gold(I) were 11 to 38% too small, and those of square-planar gold(III) up to 1.9 mm/s off, most of all where the measured one is near zero.", "At Zr, Pd2 and Pd3, a coarser mesh of k-points may change the gradient by up to a quarter, or by 0.04 × 10²¹ V/m² where it is small.", "Where the asymmetry is near 1, Vzz's sign and axis say little."]}, "run_times": {"this_property": ["Our DFT code, r²SCAN single point with electric field gradients (12 atoms, 1,080 k-points): 2.5 min on 4 vCPUs (Intel Xeon).", "Our DFT code, r²SCAN single point with electric field gradients on a coarser k-mesh as a check (12 atoms, 432 k-points): 58 s on 4 vCPUs (Intel Xeon).", "Our DFT code, r²SCAN single point (12 atoms, 432 k-points): 65 s on 4 vCPUs (Intel Xeon).", "Together these used 18 vCPU-minutes."]}}